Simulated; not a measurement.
{"material": "amorphous Ti₀.₈Y₀.₂O₁.₉ on monolayer WSe₂", "family": "amorphous insulators on monolayer channels", "design": {"channel": "WSe2", "host": "Ti", "guest": "Y", "share": 0.2, "nitrogen": 0}, "what": "one cell of amorphous Ti₀.₈Y₀.₂O₁.₉", "formula": "Ti32Y8O76", "method": "Quenched from the melt with the learned potential PET-MAD, which also gave the vibrations, and relaxed with its cell in r²SCAN (our DFT code). The gap with vibrations is from one snapshot, so its difference from the gap at rest is noisy. A gap is at Γ. It passes over one filled level for every 20 anions, and up to as many empty ones that are spread over fewer than ten atoms. The number of empty levels that are passed over is 0 in r²SCAN, 0 in HSE06, and in dielectric-dependent PBE0 0 at rest and 2 in the snapshot. So those four gaps may not all end on the same level. With no empty level passed over in each, and the same filled ones, the gaps would be 3.34, 4.54, 4.89 and 4.40 eV. Our DFT code is version 0.2.0, and VASP is version 6.6.1, in our patched build r10. PET-MAD gives forces in two ways, as the gradient of its energy and by a quicker direct prediction, which needn't agree with it. This cell was quenched with the gradient, and the glasses in the method's own check against measurements with the direct forces. The optical permittivity is from r²SCAN in VASP.", "check_against_measurements": {"summary": "This method failed its check, against 20 barriers for holes by photoemission on MoS₂ and WS₂ of one or more layers. A change of insulator was 1.31 eV off (root mean square), where 0.5 was allowed and predicting no change gives 1.28. The values were 1.0 eV off, and the worst, one each of TiO₂ and ZnO, 2.5 eV. Three changes of channel on silica were 0.95 eV off, against 0.57. Six conduction edges by internal photoemission were from 0.4 eV too low to 1.4 eV too high. These figures are from before hydrogen was tethered to the anions in the melt. The channel's gap, which the barrier for electrons subtracts, is unchecked, as are the density, the permittivity and the bonds.", "properties": {}}, "caveats": ["By our own rule, a cell is partly crystallised if its cations' strongest Bragg peak is over half a perfect crystal's. Glassy ones have 0.15 to 0.4 of it, and some lie between.", "The hybrid's gaps of these glasses can miss those of real films by about 2 eV either way. Silica's is 9.9 eV against a measured 8.9 (Afanas'ev and Stesmans, 2000)."], "quench_ps": 14.7, "partly_crystallised": false, "density_g_cm3": 4.004, "optical_permittivity_zz": 4.85, "gap_ev": {"r2scan": 3.342, "hse06": 4.544, "dielectric_dependent_pbe0": 4.887, "dielectric_dependent_pbe0_with_vibrations": 4.587}, "cations": {"Ti": {"anions_around": 5.625, "median_bond_angstrom": 1.921}, "Y": {"anions_around": 7.125, "median_bond_angstrom": 2.348}}, "largest_force_left_ev_angstrom": 0.036, "structure_from_learned_potential": {"lattice_angstrom": [[11.27, 0.0, 0.0], [0.0, 11.27, 0.0], [0.0, 0.0, 11.27]], "sites_fractional": [["O", 0.7937, 0.3327, 0.4306], ["Ti", 0.2915, 0.077, 0.514], ["O", 0.0346, 0.5194, 0.8388], ["O", 0.4538, 0.2939, 0.8886], ["Ti", 0.2848, 0.3152, 0.9815], ["O", 0.9573, 0.177, 0.0479], ["Y", 0.8825, 0.7904, 0.5173], ["O", 0.2196, 0.7171, 0.0005], ["Ti", 0.3602, 0.6445, 0.0011], ["O", 0.3056, 0.9, 0.8559], ["O", 0.3009, 0.1775, 0.6926], ["Ti", 0.2918, 0.3313, 0.3923], ["O", 0.3717, 0.1883, 0.3329], ["Y", 0.0062, 0.2888, 0.4651], ["O", 0.3205, 0.9866, 0.1641], ["O", 0.5268, 0.6564, 0.6535], ["Ti", 0.5823, 0.9595, 0.4761], ["Ti", 0.5816, 0.095, 0.689], ["O", 0.0822, 0.3748, 0.6504], ["Y", 0.6959, 0.9902, 0.1878], ["O", 0.1453, 0.3494, 0.3282], ["O", 0.6825, 0.1829, 0.9434], ["O", 0.7119, 0.3815, 0.0933], ["O", 0.2374, 0.9767, 0.4021], ["O", 0.543, 0.0524, 0.0814], ["Y", 0.7079, 0.6104, 0.6992], ["O", 0.1639, 0.3626, 0.0772], ["O", 0.892, 0.9829, 0.1793], ["Ti", 0.0358, 0.0996, 0.9161], ["O", 0.6668, 0.1411, 0.5128], ["O", 0.6473, 0.6046, 0.0563], ["Ti", 0.1051, 0.8897, 0.6396], ["O", 0.2548, 0.9617, 0.6298], ["O", 0.7487, 0.9343, 0.4524], ["O", 0.5532, 0.0531, 0.3152], ["O", 0.4718, 0.771, 0.9816], ["O", 0.4105, 0.6287, 0.1594], ["Ti", 0.4239, 0.0973, 0.1927], ["Y", 0.1056, 0.5753, 0.533], ["O", 0.2874, 0.6314, 0.4562], ["O", 0.4045, 0.422, 0.6914], ["Ti", 0.9721, 0.6631, 0.803], ["Ti", 0.9613, 0.1275, 0.2152], ["O", 0.7462, 0.8914, 0.0074], ["Ti", 0.9718, 0.3805, 0.7799], ["Ti", 0.5312, 0.2094, 0.4129], ["Y", 0.466, 0.7975, 0.77], ["O", 0.2585, 0.4287, 0.529], ["O", 0.4584, 0.0883, 0.5316], ["O", 0.5989, 0.8159, 0.1789], ["O", 0.904, 0.9922, 0.9049], ["Ti", 0.8003, 0.2518, 0.0246], ["O", 0.3984, 0.2181, 0.0814], ["O", 0.1169, 0.7684, 0.7556], ["Ti", 0.2694, 0.0531, 0.8016], ["Ti", 0.8008, 0.527, 0.4351], ["O", 0.3144, 0.7816, 0.2751], ["O", 0.6469, 0.7891, 0.8429], ["O", 0.8198, 0.6091, 0.8734], ["O", 0.5597, 0.925, 0.6325], ["Ti", 0.2877, 0.6129, 0.2998], ["Ti", 0.0661, 0.4214, 0.1928], ["O", 0.1043, 0.0737, 0.2345], ["Ti", 0.5211, 0.1618, 0.954], ["Ti", 0.6289, 0.7625, 0.0174], ["O", 0.7711, 0.1796, 0.1826], ["O", 0.0035, 0.2241, 0.824], ["O", 0.6199, 0.4829, 0.848], ["O", 0.9947, 0.7697, 0.9368], ["O", 0.9173, 0.12, 0.3881], ["O", 0.1343, 0.5747, 0.2678], ["O", 0.847, 0.8056, 0.7294], ["O", 0.6652, 0.4585, 0.5535], ["Ti", 0.8435, 0.0704, 0.5209], ["Ti", 0.4809, 0.7587, 0.2796], ["O", 0.0858, 0.7807, 0.5265], ["O", 0.87, 0.7508, 0.1311], ["O", 0.5959, 0.3015, 0.2894], ["O", 0.8565, 0.3748, 0.9286], ["O", 0.2395, 0.3714, 0.8348], ["Ti", 0.2533, 0.3339, 0.6742], ["O", 0.9422, 0.3121, 0.2423], ["Ti", 0.1531, 0.8393, 0.9145], ["Ti", 0.7621, 0.3304, 0.2716], ["O", 0.4816, 0.0649, 0.8222], ["Ti", 0.4533, 0.4566, 0.8393], ["O", 0.7256, 0.0329, 0.7346], ["Ti", 0.1951, 0.9262, 0.2544], ["O", 0.7457, 0.6581, 0.5143], ["O", 0.9621, 0.9702, 0.5832], ["O", 0.2206, 0.1486, 0.9254], ["O", 0.3589, 0.4512, 0.3004], ["Ti", 0.9299, 0.8785, 0.0508], ["O", 0.3921, 0.6142, 0.8409], ["O", 0.5036, 0.8405, 0.4168], ["Ti", 0.7342, 0.3158, 0.6052], ["O", 0.9632, 0.5298, 0.1389], ["O", 0.5183, 0.6168, 0.3476], ["O", 0.8316, 0.4114, 0.6999], ["O", 0.0919, 0.9503, 0.0215], ["Y", 0.4583, 0.5308, 0.5258], ["O", 0.1102, 0.9986, 0.7935], ["O", 0.1979, 0.2086, 0.4995], ["Ti", 0.7406, 0.4986, 0.9589], ["O", 0.9499, 0.6295, 0.6461], ["O", 0.7345, 0.4972, 0.2888], ["Ti", 0.982, 0.6772, 0.2218], ["O", 0.9094, 0.6697, 0.3627], ["O", 0.621, 0.2519, 0.7025], ["O", 0.459, 0.3283, 0.4829], ["Y", 0.5402, 0.4823, 0.1974], ["O", 0.8745, 0.2073, 0.6019], ["O", 0.9594, 0.4764, 0.4559], ["Ti", 0.7763, 0.9093, 0.8271], ["O", 0.0772, 0.8157, 0.2234], ["O", 0.3837, 0.4655, 0.0058]]}, "structure_after_r2scan": {"lattice_angstrom": [[10.773, -0.014, -0.125], [-0.014, 11.459, 0.052], [-0.125, 0.052, 11.622]], "sites_fractional": [["O", 0.8076, 0.3433, 0.4296], ["Ti", 0.2529, 0.0497, 0.4995], ["O", 0.0527, 0.5055, 0.8733], ["O", 0.4721, 0.3035, 0.894], ["Ti", 0.3033, 0.3336, 0.9901], ["O", 0.964, 0.174, 0.0518], ["Y", 0.8832, 0.8071, 0.4555], ["O", 0.2486, 0.7338, 0.0057], ["Ti", 0.3883, 0.6521, 0.0021], ["O", 0.3213, 0.9022, 0.8464], ["O", 0.2889, 0.1818, 0.6858], ["Ti", 0.2787, 0.3261, 0.386], ["O", 0.3626, 0.2045, 0.3067], ["Y", 0.0161, 0.3059, 0.4854], ["O", 0.3315, 0.9684, 0.1759], ["O", 0.5295, 0.6501, 0.6508], ["Ti", 0.5649, 0.9695, 0.4704], ["Ti", 0.5924, 0.0954, 0.693], ["O", 0.082, 0.3795, 0.675], ["Y", 0.6918, 0.9966, 0.1943], ["O", 0.1244, 0.3548, 0.3205], ["O", 0.6895, 0.1791, 0.949], ["O", 0.7004, 0.3766, 0.0957], ["O", 0.1989, 0.9458, 0.3925], ["O", 0.5389, 0.0543, 0.0795], ["Y", 0.7274, 0.6083, 0.7022], ["O", 0.1669, 0.3654, 0.0754], ["O", 0.8935, 0.9841, 0.1801], ["Ti", 0.0512, 0.1002, 0.9269], ["O", 0.6488, 0.1352, 0.5099], ["O", 0.6538, 0.5929, 0.071], ["Ti", 0.0641, 0.8747, 0.6655], ["O", 0.2178, 0.9658, 0.6324], ["O", 0.7402, 0.95, 0.4203], ["O", 0.544, 0.0597, 0.3052], ["O", 0.5139, 0.7596, 0.9687], ["O", 0.4164, 0.6344, 0.1608], ["Ti", 0.419, 0.0977, 0.1879], ["Y", 0.1076, 0.5788, 0.5817], ["O", 0.2711, 0.6126, 0.4629], ["O", 0.4047, 0.4301, 0.6844], ["Ti", 0.992, 0.6473, 0.8402], ["Ti", 0.9634, 0.1316, 0.2137], ["O", 0.7422, 0.8862, 0.9925], ["Ti", 0.9732, 0.3766, 0.8042], ["Ti", 0.5154, 0.2079, 0.405], ["Y", 0.4824, 0.7879, 0.7665], ["O", 0.2281, 0.3995, 0.526], ["O", 0.421, 0.0748, 0.4896], ["O", 0.6045, 0.8144, 0.1904], ["O", 0.9108, 0.9941, 0.9263], ["Ti", 0.8011, 0.2543, 0.0385], ["O", 0.3962, 0.2198, 0.0745], ["O", 0.1303, 0.7548, 0.7741], ["Ti", 0.271, 0.05, 0.7892], ["Ti", 0.8041, 0.5341, 0.4351], ["O", 0.3005, 0.7671, 0.2822], ["O", 0.6818, 0.7909, 0.7876], ["O", 0.8248, 0.6138, 0.8926], ["O", 0.5486, 0.944, 0.6263], ["Ti", 0.2772, 0.605, 0.3093], ["Ti", 0.0614, 0.4247, 0.1795], ["O", 0.1137, 0.0732, 0.2262], ["Ti", 0.5212, 0.1627, 0.9528], ["Ti", 0.6654, 0.7549, 0.0566], ["O", 0.7662, 0.1776, 0.1869], ["O", 0.006, 0.2233, 0.8352], ["O", 0.6232, 0.4914, 0.851], ["O", 0.007, 0.7695, 0.9574], ["O", 0.9213, 0.1404, 0.3778], ["O", 0.125, 0.5748, 0.2435], ["O", 0.9111, 0.8491, 0.7382], ["O", 0.6737, 0.4683, 0.549], ["Ti", 0.8401, 0.079, 0.4982], ["Ti", 0.4735, 0.7551, 0.2836], ["O", 0.0588, 0.7675, 0.55], ["O", 0.8414, 0.7517, 0.1213], ["O", 0.5927, 0.3006, 0.2944], ["O", 0.8583, 0.3747, 0.9405], ["O", 0.2609, 0.3773, 0.8409], ["Ti", 0.2578, 0.335, 0.6835], ["O", 0.9283, 0.3199, 0.2104], ["Ti", 0.1698, 0.8452, 0.9181], ["Ti", 0.7629, 0.333, 0.2759], ["O", 0.4824, 0.0779, 0.8171], ["Ti", 0.4522, 0.4597, 0.8342], ["O", 0.7367, 0.0393, 0.7425], ["Ti", 0.1834, 0.9205, 0.2397], ["O", 0.7728, 0.6682, 0.5204], ["O", 0.9503, 0.9726, 0.5546], ["O", 0.2293, 0.1384, 0.9144], ["O", 0.3512, 0.4515, 0.3018], ["Ti", 0.9362, 0.8842, 0.0525], ["O", 0.3892, 0.6114, 0.8435], ["O", 0.4971, 0.8434, 0.4126], ["Ti", 0.7396, 0.3211, 0.6053], ["O", 0.9443, 0.5299, 0.1186], ["O", 0.5097, 0.6188, 0.3544], ["O", 0.8304, 0.4025, 0.712], ["O", 0.1104, 0.9508, 0.0306], ["Y", 0.4662, 0.5275, 0.5246], ["O", 0.1058, 0.9878, 0.8088], ["O", 0.1792, 0.186, 0.4681], ["Ti", 0.743, 0.4981, 0.9697], ["O", 0.9443, 0.6138, 0.6964], ["O", 0.7288, 0.4938, 0.2911], ["Ti", 0.9662, 0.6678, 0.1989], ["O", 0.8937, 0.6607, 0.3354], ["O", 0.6208, 0.2551, 0.6904], ["O", 0.4462, 0.3237, 0.4797], ["Y", 0.5362, 0.4787, 0.1976], ["O", 0.8711, 0.2071, 0.5924], ["O", 0.9657, 0.4979, 0.4792], ["Ti", 0.7912, 0.9099, 0.8242], ["O", 0.0567, 0.8118, 0.2036], ["O", 0.3994, 0.4704, 0.0146]]}, "run_times": ["r²SCAN and HSE06 on the channel in our DFT code, 2 runs (3 to 12 atoms): 24 to 45 s each on 16 vCPUs (AMD EPYC, Intel Xeon).", "melt and quench of the film with PET-MAD, 16 runs (128 atoms): 1,199 to 2,497 s each on 4 vCPUs (AMD EPYC, Intel Xeon).", "relaxation of the sheet on the film with PET-MAD and D3, 16 runs (164 atoms): 363 to 885 s each on 4 vCPUs (AMD EPYC, Intel Xeon).", "r²SCAN+rVV10 relaxation of the stack in our DFT code, 16 runs (164 atoms): 93 to 292 s each on 16 vCPUs (AMD EPYC, Intel Xeon).", "melt, quench and vibrations of the glass with PET-MAD, on its energy's gradient, 6 runs (116 atoms): 3,520 to 4,761 s each on 4 vCPUs (AMD EPYC).", "r²SCAN relaxation of the glass in our DFT code, 6 runs (116 atoms): 169 to 1,050 s each on 16 vCPUs (AMD EPYC, Intel Xeon).", "levels of the glass in our DFT code, once with HSE06 and twice with dielectric-dependent PBE0, 6 runs (116 atoms): 367 to 795 s each on 16 vCPUs (AMD EPYC, Intel Xeon)."]}